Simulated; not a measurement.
{"formula": "NaGaSeS", "space_group": "Cc", "property": "electric field gradients and quadrupole couplings", "method": {"name": "r²SCAN+rVV10", "program": "dft", "known_error": "In our tests on 74 crystals, 83 quadrupole couplings of various elements lay typically 10% from the measured ones, and within 25% four times in five, though small ones can be far off."}, "notes": ["The gradients are for atoms at rest. Vzz is the tensor's principal value of largest size. A coupling is the size of eQVzz/h, for the isotope's tabulated quadrupole moment Q (Stone, IAEA, INDC(NDS)-0833, 2021).", "The remaining notes are on the crystal's structure and ground state.", "The gap in r²SCAN+rVV10 is typically 20 to 30% too narrow, by our tests."], "caution": "Some of these results are doubtful; see the notes after them.", "structure": {"cell": {"a": 8.824, "b": 9.559, "c": 6.17, "beta": 133.45}, "sites": [["Na", "4a", 0, 0.1319, 0], ["Ga", "4a", -0.0178, 0.3811, 0.4254], ["Se", "4a", 0.1208, 0.155, 0.6568], ["S", "4a", 0.0728, 0.4094, 0.161]], "relaxed_in": "r²SCAN+rVV10", "starting_structure": "a calculated one, made by putting other elements into a structure from the Materials Project or the Crystallography Open Database and relaxing it with the learned potential PET-OMat"}, "values": {"sites": {"Na": {"Vzz_1e21_V_per_m2": 0.83, "asymmetry": 0.73, "isotope": "23Na", "quadrupole_coupling_size_MHz": 2.1, "highest_NQR_line_MHz": 1.14}, "Ga": {"Vzz_1e21_V_per_m2": 4.14, "asymmetry": 0.22, "Vzz_axis": "at 67° to its shortest bond (to S)", "isotope": "69Ga", "quadrupole_coupling_size_MHz": 17.1, "highest_NQR_line_MHz": 8.62}, "Se": {"Vzz_1e21_V_per_m2": -20.9, "asymmetry": 0.97}, "S": {"Vzz_1e21_V_per_m2": -9.36, "asymmetry": 1.0, "isotope": "33S", "quadrupole_coupling_size_MHz": 15.7, "highest_NQR_line_MHz": 9.06}}}, "ground_state": {"method": "r²SCAN+rVV10", "program": "dft", "energy_above_hull_meV_per_atom": 5, "magnetic_order": "none"}, "notes_on_the_results": {"notes": ["By Löwdin's projections, Ga's p orbital along the axis of Vzz holds 0.56 electrons, and the two across it 0.59 each on average. These counts move charge from anions to cations, so they compare only between sites with like neighbours, and to about 0.03 electron. In our tests an imbalance of under 0.2 electron followed the gradient poorly.", "Where the asymmetry is near 1, Vzz's sign and axis say little.", "The remaining notes are on the crystal's structure and ground state.", "The crystal's relaxation moved far from the starting structure."]}, "run_times": {"this_property": ["r²SCAN+rVV10 single point with electric field gradients (8 atoms, 192 k-points): 29 s on 4 vCPUs (Intel Xeon).", "r²SCAN+rVV10 single point (8 atoms, 192 k-points): 56 s on 4 vCPUs (Intel Xeon).", "Together these used 5.7 vCPU-minutes."]}}